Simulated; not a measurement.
{"property": "hyperfine couplings of a paramagnetic defect, as ESR and ENDOR would see them", "host": "α-quartz SiO₂", "formula": "SiO2", "defect": "Cr on a site of Si", "symbol": "Cr_Si", "charge": 1, "spin_S": "1/2", "method": "Every coupling is calculated by DFT, and not measured, in the plane-wave PAW program VASP 6.6.1 (a patched build), with the tensors as in Szász, Hornos, Marsman and Gali (Phys. Rev. B 88, 075202). Each is under its method's name: the screened hybrid HSE06; DD-PBE0, an unscreened hybrid with a share of 1/ε∞ = 0.417 of exact exchange (with ε∞ from r²SCAN in our DFT code); the meta-GGA r²SCAN; or the GGA PBEsol. With less exact exchange a trapped carrier tends to spread further. The cell has 144 sites, on r²SCAN's lattice from our DFT code, with the Γ point alone, a cutoff of 400 eV and the PAW files Cr_pv, O and Si_GW. The starting structure and the spin came from an earlier search over sites, shapes and spins, in r²SCAN and HSE06 in our DFT code. HSE06 relaxed it at that spin, aiming at forces under 0.05 eV/Å. Each method was then made self-consistent at that one structure and spin, from HSE06's orbitals. The contact term includes VASP's perturbative term for the core's polarisation at Cr and O, which VASP finds with a GGA's potential in every method. It leaves out the frozen core's polarisation at Si. The calculation is scalar-relativistic, with no spin–orbit coupling, and so has no g shift and no orbital term. It has no vibrations either. Nuclear spins, moments and abundances are from EasySpin's table, after Stone (IAEA INDC(NDS)-0658 and 0650).", "lab_check": "For transition-metal guests' own nuclei, the method missed its check against 28 measured couplings: HSE06's median error in a coupling's size was 39%, with 8 within 30%. DD-PBE0's was 39%, r²SCAN's 51% and PBEsol's 48%. Even the 16 d³ and d⁵ ions of V to Fe, which have little orbital moment, were all too small in size in HSE06, by 30 to 57%. The 5 d⁷ and d⁸ ions of Co, Ni and Cu, whose orbital term is left out, were all too large, by 15 to 216%. For nuclei other than transition-metal guests' own, the method passed its check against 73 measured couplings of 45 centres: HSE06's median error in a coupling's size was 7%, with 65 within 30%. DD-PBE0's was 7%, r²SCAN's 10% and PBEsol's 19%. HSE06's median error in 16 measured quadrupole couplings' sizes was 8%, and 58 of 71 centres had the point group of their source's model. Signs weren't checked, and many of the measured values were read from abstracts or from others' tables. Another 8 measured centres have no finished calculation.", "known_error": "In tests in HSE06 on a few centres, the largest coupling of the atom with the most spin changed by up to 7% in a cell twice as large (5 centres, in SiC, AlN, Si₃N₄ and HfO₂), by up to 3% with a higher cutoff and finer grids (9 centres), and by under 1% when relaxed further (10). In the first two of those tests, weaker couplings changed by up to 11% and 6%. All of those were at the Γ point. For five more centres in smaller cells of InGaZnO₄, In₂O₃ and ZnO, three of them at a mean-value point, the higher cutoff and finer grids changed none by over 4%. In narrower gaps the spin reaches further, and the errors are larger: for Se⁺ in Si, in PBEsol, 512 sites on a mesh changed the nearest Si's coupling by about 20%, and a weaker one by over a factor of two. Each PAW file was tested on a few small radicals or free ions, against all-electron X2C in PySCF in the same functional, with the coupling's operator by our own code. Each isotope below has VASP's error in a for the worst test with s-like spin, and for the worst with pure p or d spin, whose a comes from polarisation alone, where there was such a test. Those errors are percentages of the all-electron HSE06 value, and a positive one lies on the side away from zero. With p or d spin, much of r²SCAN's and PBEsol's difference from HSE06 in a is this error in the core's treatment, so b and the atoms' spins compare the functionals more fairly. The field gradients weren't tested in that way. Quadrupole couplings of B, Zn, Ga, Ge and In may be somewhat off. Searching 47 defects again, with three times the random moves, found a state that was over 0.1 eV lower at 5 of their 154 stable charges (3%), all in oxides.", "definitions": "Couplings are for H = S·A·I, with the state's whole spin S, and include the sign of the isotope's magnetic moment. The isotropic part a is the contact term. The axial part b is half of the dipolar principal value of largest size, so an axial tensor has a + 2b along its axis and a − b across it. At g = 2, 28.0 MHz splits a line by 1 mT. Vzz is the electric field gradient's principal value of largest size, and η is |Vxx − Vyy|/|Vzz|. In the methods other than HSE06, b and Vzz are from the principal values whose axes lie nearest to HSE06's. An atom's spin is the net spin, in electrons, of all the space that is nearer to it than to any other atom, so a vacancy's is shared among its neighbours. The parts by angular momentum are those within its PAW sphere, which misses much of a diffuse orbital and can take in some of a neighbour's. Places are in Å from the defect's middle. They and the axes are in the Cartesian frame of the primitive cell below. A small v is a vacancy.", "notes": ["In r²SCAN the electrons didn't converge, or VASP stopped with an error, so no values are given there.", "For Cr in DD-PBE0 we replaced the core term by that atom's d spin times the ratio of the two in the other methods. ", "Spin lies in the d shell of Cr. Except in high-spin d⁵ and octahedral d³, the missing orbital term can change its couplings by up to a factor of three, or even their sign."], "structure_in_HSE06": {"in_words": "One Cr lies on a 4-fold site of Si, with 4 O at 1.67 to 1.68 Å.", "atoms_as_element_x_y_z_spin": ["Cr 0.00 0.00 0.00 0.95", "O 1.55 0.23 0.58 0.00", "O -0.58 1.46 -0.58 0.00", "O 0.06 -1.16 -1.21 0.02", "O -1.03 -0.53 1.22 0.02"]}, "spin_on_all_atoms_by_element": {"HSE06": {"Cr": 0.95, "O": 0.04, "Si": 0.01}, "DD-PBE0": {"Cr": 1.01, "O": -0.02, "Si": 0.01}, "PBEsol": {"Cr": 0.86, "O": 0.12, "Si": 0.02}}, "isotopes": {"⁵³Cr": {"I": "3/2", "γ/2π_MHz/T": -2.411, "Q_barn": -0.15, "natural_abundance_percent": 9.501, "tests_on_radicals": {"with pure d spin": {"all_electron_a_in_HSE06_MHz": 62.9, "VASP's_error_percent": {"HSE06": 1, "r²SCAN": 27, "PBEsol": 7}}}}, "¹⁷O": {"I": "5/2", "γ/2π_MHz/T": -5.774, "Q_barn": -0.0256, "natural_abundance_percent": 0.038, "tests_on_radicals": {"with s-like spin": {"all_electron_a_in_HSE06_MHz": -275, "VASP's_error_percent": {"HSE06": 3, "r²SCAN": 15, "PBEsol": 6}}, "with pure p spin": {"all_electron_a_in_HSE06_MHz": -58.8, "VASP's_error_percent": {"HSE06": 5, "r²SCAN": 69, "PBEsol": 19}}, "VASP's_error_in_b_in_HSE06_percent": 2}}, "²⁹Si": {"I": "1/2", "γ/2π_MHz/T": -8.465, "natural_abundance_percent": 4.6832, "tests_on_radicals": {"with s-like spin": {"all_electron_a_in_HSE06_MHz": -416, "VASP's_error_percent": {"HSE06": 1, "r²SCAN": -5, "PBEsol": 2}}, "with pure p spin": {"all_electron_a_in_HSE06_MHz": -145, "VASP's_error_percent": {"HSE06": 3, "r²SCAN": -15, "PBEsol": 8}}, "VASP's_error_in_b_in_HSE06_percent": -1}}}, "about_the_shells": "No symmetry was imposed on the runs. The approximate point group has those of the crystal's operations that keep the nearby atoms within 0.07 Å (0.2 Å in a flexible network, if its bonds match), and the main spins and their couplings within 15%, in HSE06 or on a mesh if one was run. Spins and tensors are averaged over it, since the supercell and its k-point often have less symmetry than the defect. Where they split like nuclei by more than that, the group found is too low. A shell is the nuclei of one element that lie about as far from the defect's middle and whose principal values match within about 5% of the largest, by symmetry or by chance. Its values are their mean, and its place, neighbours and axis are those of one of them. Only the defect's own atoms, those with the most spin and the most strongly coupled are given, and none that lies nearly as close to the defect's image in the next cell. The values are for one frozen structure, whose spin can be gathered on fewer atoms than ESR finds. A real centre that hops or tunnels between like distortions shows their average, and one on another of the host's sites may differ.", "approximate_point_group": "C2", "shells": [{"nucleus": "⁵³Cr", "count": 1, "role": "the defect's own and the one with the most spin in HSE06", "place_Å": "0.00 0.00 0.00", "neighbours": "4 O at 1.67 to 1.68 Å", "spin_on_each_atom": {"HSE06": 0.951, "DD-PBE0": 1.008, "PBEsol": 0.861}, "spin_in_its_sphere_in_HSE06": {"s": 0.018, "p": 0.003, "d": 0.945}, "isotropic_a_MHz": {"HSE06": 23.3, "DD-PBE0": 20.8, "PBEsol": 22.5}, "core's_part_of_a_in_HSE06_MHz": 50.2, "axial_b_MHz": {"HSE06": -24.4, "DD-PBE0": -24.6, "PBEsol": -23.7}, "principal_values_in_HSE06_MHz": [57.9, 37.4, -25.6], "axis_of_b_in_HSE06": "0.23 -0.13 0.96", "quadrupole_coupling_eQVzz/h_MHz": {"HSE06": 30.7, "DD-PBE0": 31.4, "PBEsol": 28.9}, "η_in_HSE06": 0.15}, {"nucleus": "¹⁷O", "count": 2, "place_Å": "0.06 -1.16 -1.21", "from_the_nearest_atom_with_the_most_spin_Å": 1.68, "neighbours": "1 Si at 1.67 Å and 1 Cr at 1.68 Å", "spin_on_each_atom": {"HSE06": 0.02, "DD-PBE0": 0.008, "PBEsol": 0.039}, "spin_in_its_sphere_in_HSE06": {"p": 0.009}, "isotropic_a_MHz": {"HSE06": 0.36, "DD-PBE0": 1.55, "PBEsol": 0.16}, "core's_part_of_a_in_HSE06_MHz": 2.33, "axial_b_MHz": {"HSE06": -11.3, "DD-PBE0": -11.8, "PBEsol": -10.4}, "principal_values_in_HSE06_MHz": [-22.2, 16.5, 6.86], "axis_of_b_in_HSE06": "0.17 -0.69 0.70", "quadrupole_coupling_eQVzz/h_MHz": {"HSE06": -4.34, "DD-PBE0": -4.64, "PBEsol": -3.83}, "η_in_HSE06": 0.72}, {"nucleus": "¹⁷O", "count": 2, "place_Å": "-0.58 1.46 -0.59", "from_the_nearest_atom_with_the_most_spin_Å": 1.68, "neighbours": "1 Cr at 1.68 Å and 1 Si at 1.69 Å", "spin_on_each_atom": {"HSE06": 0.001, "DD-PBE0": -0.014, "PBEsol": 0.022}, "spin_in_its_sphere_in_HSE06": {"p": -0.007}, "isotropic_a_MHz": {"HSE06": -0.06, "DD-PBE0": 2.69, "PBEsol": -2.2}, "core's_part_of_a_in_HSE06_MHz": -0.67, "axial_b_MHz": {"HSE06": -10.6, "DD-PBE0": -11.2, "PBEsol": -9.44}, "principal_values_in_HSE06_MHz": [-21.2, 16.5, 4.54], "axis_of_b_in_HSE06": "0.11 0.55 0.83", "quadrupole_coupling_eQVzz/h_MHz": {"HSE06": -4.09, "DD-PBE0": -4.33, "PBEsol": -3.62}, "η_in_HSE06": 0.68}, {"nucleus": "²⁹Si", "count": 2, "place_Å": "-1.54 2.03 -1.85", "from_the_nearest_atom_with_the_most_spin_Å": 3.15, "neighbours": "4 O at 1.59 to 1.69 Å", "spin_on_each_atom": {"HSE06": 0.004, "DD-PBE0": 0.003, "PBEsol": 0.005}, "spin_in_its_sphere_in_HSE06": {"s": 0.001, "p": 0.002, "d": 0.001}, "isotropic_a_MHz": {"HSE06": -11.3, "DD-PBE0": -10.1, "PBEsol": -15.3}, "axial_b_MHz": {"HSE06": -1.15, "DD-PBE0": -1.08, "PBEsol": -1.31}, "principal_values_in_HSE06_MHz": [-13.6, -10.3, -10.0], "axis_of_b_in_HSE06": "-0.55 0.66 -0.52"}, {"nucleus": "²⁹Si", "count": 2, "place_Å": "1.04 -2.35 -1.85", "from_the_nearest_atom_with_the_most_spin_Å": 3.17, "neighbours": "4 O at 1.59 to 1.67 Å", "spin_on_each_atom": {"HSE06": 0.003, "DD-PBE0": 0.002, "PBEsol": 0.004}, "spin_in_its_sphere_in_HSE06": {"p": 0.001, "d": 0.001}, "isotropic_a_MHz": {"HSE06": -4.05, "DD-PBE0": -3.02, "PBEsol": -6.64}, "axial_b_MHz": {"HSE06": -0.77, "DD-PBE0": -0.68, "PBEsol": -0.93}, "principal_values_in_HSE06_MHz": [-5.58, -3.49, -3.07], "axis_of_b_in_HSE06": "-0.38 0.51 0.77"}, {"nucleus": "¹⁷O", "count": 2, "place_Å": "-3.47 0.21 0.62", "from_the_nearest_atom_with_the_most_spin_Å": 3.54, "neighbours": "2 Si at 1.60 to 1.62 Å", "spin_on_each_atom": {"HSE06": 0.001, "DD-PBE0": 0.001, "PBEsol": 0.002}, "spin_in_its_sphere_in_HSE06": {"p": 0.001}, "isotropic_a_MHz": {"HSE06": -1.38, "DD-PBE0": -0.99, "PBEsol": -2.3}, "core's_part_of_a_in_HSE06_MHz": 0.15, "axial_b_MHz": {"HSE06": -0.48, "DD-PBE0": -0.41, "PBEsol": -0.62}, "principal_values_in_HSE06_MHz": [-2.35, -0.93, -0.86], "axis_of_b_in_HSE06": "0.90 -0.43 -0.11", "quadrupole_coupling_eQVzz/h_MHz": {"HSE06": -5.35, "DD-PBE0": -5.45, "PBEsol": -5.07}, "η_in_HSE06": 0.26}, {"nucleus": "¹⁷O", "count": 2, "place_Å": "-2.39 0.81 -2.42", "from_the_nearest_atom_with_the_most_spin_Å": 3.5, "neighbours": "2 Si at 1.60 to 1.63 Å", "spin_on_each_atom": {"HSE06": 0.001, "DD-PBE0": 0.001, "PBEsol": 0.001}, "spin_in_its_sphere_in_HSE06": {"p": 0.001}, "isotropic_a_MHz": {"HSE06": -1.02, "DD-PBE0": -0.95, "PBEsol": -1.33}, "core's_part_of_a_in_HSE06_MHz": 0.11, "axial_b_MHz": {"HSE06": -0.44, "DD-PBE0": -0.42, "PBEsol": -0.49}, "principal_values_in_HSE06_MHz": [-1.9, -0.63, -0.54], "axis_of_b_in_HSE06": "0.82 -0.09 0.56", "quadrupole_coupling_eQVzz/h_MHz": {"HSE06": -5.46, "DD-PBE0": -5.56, "PBEsol": -5.19}, "η_in_HSE06": 0.11}, {"nucleus": "¹⁷O", "count": 2, "place_Å": "-0.54 2.61 -2.96", "from_the_nearest_atom_with_the_most_spin_Å": 3.98, "neighbours": "2 Si at 1.60 to 1.62 Å", "spin_on_each_atom": {"HSE06": -0.001, "DD-PBE0": -0.001, "PBEsol": -0.001}, "spin_in_its_sphere_in_HSE06": {"p": -0.001}, "isotropic_a_MHz": {"HSE06": -0.61, "DD-PBE0": -0.28, "PBEsol": -1.3}, "core's_part_of_a_in_HSE06_MHz": -0.22, "axial_b_MHz": {"HSE06": 0.29, "DD-PBE0": 0.28, "PBEsol": 0.3}, "principal_values_in_HSE06_MHz": [-1.16, -0.64, -0.02], "quadrupole_coupling_eQVzz/h_MHz": {"HSE06": -5.36, "DD-PBE0": -5.47, "PBEsol": -5.06}, "η_in_HSE06": 0.18}], "agreement_between_methods": {"about": "Each is against HSE06. The overlap is 1 − Σ|s − s′|/Σ(|s| + |s′|) over all atoms, and is 1 where their spins are the same. The counts and the mean are over the shells above that have a principal value of 5 MHz or more in HSE06, and the mean is of the changes' sizes, in the principal value whose axis lies nearest to that of HSE06's largest.", "DD-PBE0": {"overlap_of_the_atoms'_spins": 0.94, "shells_with_the_same_sign_of_a": "4 of 5", "same_strongest_shell": true, "mean_change_in_the_largest_principal_value_percent": 9}, "PBEsol": {"overlap_of_the_atoms'_spins": 0.91, "shells_with_the_same_sign_of_a": "5 of 5", "same_strongest_shell": true, "mean_change_in_the_largest_principal_value_percent": 21}}, "host_crystal": {"space_group": "P3_221", "primitive_cell_Å": ["4.9192 0.0000 0.0000", "-2.4596 4.2602 0.0000", "0.0000 0.0000 5.4160"], "supercell_matrix": [[-2, 1, 0], [-2, -3, 0], [2, 1, 2]], "nearest_image_Å": 13}, "run_times": ["a rough start in PBEsol or PBEsol+U, an HSE06 relaxation, and the couplings in HSE06 and then in the three other methods, in VASP (144 atoms): 24,714 s on 16 vCPUs (AMD EPYC)."]}